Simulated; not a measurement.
{"formula": "Sr2PtAu3", "space_group": "Pmm2", "property": "optical response and colour of a metal", "method": {"name": "r²SCAN", "program": "dft", "known_error": "In our tests on 21 metals, its reflectance near 633 nm missed the measured one by 4 percentage points in the median, but by 19 to 28 in copper, TiN and AuAl₂, and in an earlier test by 38 in VN."}, "notes": ["The spectrum is that of independent particles, without local fields or spin–orbit coupling. The free electrons' damping isn't calculated, but taken as 0.1 eV. The transitions between bands are smeared by 0.1 eV, and their lifetimes, which would smooth peaks and dips, are left out.", "A reflectance is a flat surface's at normal incidence, and the colour is that of its mirror reflection in daylight. They and ε are means over polarisations. The film is free-standing and has that mean ε, and the sunlight is AM1.5G. The sphere is far smaller than the wavelength, and a value for a range is a mean over photon energy.", "r²SCAN puts the filled d bands of Au too high, so any transitions from them begin too low, in a true metal by some tenths of an eV.", "The lowest plasmon is taken as the first energy at which ε₁ rises through zero with an ε₂ under 2, or under 5 if that zero is sharp. The strongest peak of energy loss can lie far higher."], "structure": {"cell": {"a": 3.991, "b": 4.641, "c": 8.119}, "sites": [["Sr", "1a", 0, 0, 0], ["Sr", "1b", 0, 0.5, 0.4743], ["Pt", "1c", 0.5, 0, 0.3174], ["Au", "1c", 0.5, 0, 0.6447], ["Au", "1d", 0.5, 0.5, 0.1565], ["Au", "1d", 0.5, 0.5, 0.8209]], "relaxed_in": "r²SCAN", "starting_structure": "a calculated one from the Alexandria database"}, "values": {"unscreened_plasma_energy_of_free_electrons_eV": 4.49, "least_unscreened_plasma_energy_over_polarisations_eV": 3.57, "polarisation_of_plasmon_and_onset": "along b", "lowest_plasmon_eV": 7.65, "interband_onset_eV": null, "reflectance_percent": {"450 nm": 39, "550 nm": 38, "633 nm": 39, "650 nm": 39}, "permittivity_at_633_nm": {"ε1": 2.1, "ε2": 10}, "interband_ε2": {"0.5 eV": 20, "0.75 eV": 8.1, "1 eV": 5.6, "1.25 eV": 7.1, "1.5 eV": 9.9, "2 eV": 9.8, "3 eV": 11, "5 eV": 4.6}, "colour_CIELAB": {"L*": 68, "a*": 2, "b*": 0, "C*": 2}, "sunlight_absorbed_by_an_opaque_piece_percent": 53, "daylight_through_a_10_nm_film_percent": 44, "width_of_hyperbolic_range_eV": 0.0, "absorption_of_a_small_sphere_in_water_um2_per_um3": {"400 to 700 nm": 16, "700 to 1350 nm": 12}, "mean_interband_ε2_from_800_to_2500_nm": 8.6}, "ground_state": {"method": "r²SCAN", "program": "dft", "energy_above_hull_meV_per_atom": 63, "magnetic_order": "none"}, "notes_on_the_results": {"notes": ["The free electrons' plasma energy is 4.49 eV (3.6 along a, 5.0 along b and 4.7 along c). The plasmon is given for light polarised along b, where the crystal conducts best. That polarisation's ε₁ first rises through zero at 1.27 eV, but with an ε₂ of 9.9 that is too damped to count as a plasmon. The lowest zero that is sharp, or has little loss, is the plasmon at 7.65 eV. By axis, the lowest plasmons are: none under 8 eV (a zero at 1.21 eV is too damped) along a, 7.65 eV (a zero at 1.27 eV is too damped) along b and 7.70 eV (a zero at 2.20 eV is too damped) along c.", "Up to 8 eV, the mean ε₂ of the transitions between bands has a local peak of 11 at 2.9 eV. For light polarised along b, the ε₂ of the transitions between bands is already over 1 at 0.3 eV, the lowest energy that is looked at, so no onset is given. A clear window, in which it stays under 1 just above the plasmon, is looked for only where the plasmon lies under 5 eV.", "At 633 nm, by axis, ε is 6.4 + 3.0i along a, 1.4 + 16i along b and −1.5 + 12i along c. Depending on the polarisation, it reflects 22% along a, 49% along b and 47% along c, a contrast of 27 points.", "Between 0.5 and 5 eV, a small sphere of it in water absorbs with its most prominent peak at 1.07 eV, where its cross-section for each volume is 20 μm² per μm³ and ε is −3.0 + 2.6i for the polarisation that absorbs most. By 5 eV that cross-section has risen further, to 93. The sphere's plasmon needs ε₁ near −3.5 and a small ε₂.", "From 3.04 eV to 6.83 eV, ε₁ is negative for one polarisation and positive for another, and that is the widest of several such stretches. But to count as hyperbolic it has to be larger in size than ε₂ in both, and no such range is 0.05 eV wide. Within that stretch it comes nearest at 3.91 eV, where ε is 3.4 + 8.0i along a, −2.4 + 9.1i along b and −3.4 + 7.9i along c."]}, "run_times": {"this_property": ["r²SCAN single point with independent-particle optics (6 atoms, 392 k-points, 196-point k-mesh for the optics, 107 bands, k·p interpolation between the k-points): 2.5 min on 4 vCPUs (Intel Xeon)."]}}